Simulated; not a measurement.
{"formula": "ZrV2O7", "space_group": "Pa-3", "property": "lattice thermal conductivity", "of": {"temperature_K": 300}, "method": {"name": "the phonons' Boltzmann equation by relaxation times, with three-phonon and isotope scattering, and wave-like tunnelling between branches, on forces from r²SCAN", "program": "The DFT code and phono3py 4.13, with our own scripts for the force constants", "known_error": "In our tests near 300 K, some in PBEsol, crystals that were too anharmonic for this method or had imaginary modes came out at 0.3 to 4 times the measured value."}, "notes": ["The crystal is taken as perfectly ordered, and any mixing of its elements on one kind of site, as in a solid solution, would usually lower the conductivity, and greatly if their masses differ widely.", "The remaining notes are on the crystal's structure and ground state.", "In our tests on thirteen oxides of pentavalent V, the gap in r²SCAN was from 13% narrower than the measured one to 30% wider, and more often wider."], "caution": "Some of these results are doubtful; see the notes after them.", "values": {"conductivity_W_per_m_K": null}, "structure": {"cell": {"a": 8.914}, "sites": [["Zr", "4a", 0, 0, 0], ["V", "8c", 0.3858, 0.3858, 0.3858], ["O", "4b", 0.5, 0.5, 0.5], ["O", "24d", 0.0636, 0.7051, 0.4082]], "relaxed_in": "r²SCAN", "starting_structure": "a calculated one from the Materials Project"}, "ground_state": {"method": "r²SCAN", "program": "dft", "energy_above_hull_meV_per_atom": 0, "magnetic_order": "none"}, "notes_on_the_results": {"notes": ["The conductivity isn't settled, since the fitted force constants give imaginary phonons, among them one of 22i cm⁻¹ at R (in the Brillouin zone of Pa-3), with 80% of its kinetic energy on O and 20% on V, so the crystal may be unstable at 0 K in this method, though the error from the fit or the k-points can be as large in a soft mode.", "With the imaginary modes simply left out, phono3py gives 1.1 W/(m K) at 300 K, as a mean over directions. That is by relaxation times and tunnelling, and without four-phonon scattering. It may be far off, and counts as no value. In our test in DFT, five real crystals with modes of up to 110i cm⁻¹ came out at 0.3 to 1.9 times their measured conductivities.", "In its harmonic spectrum, by frozen waves, a mode at Γ or on the zone's boundary is too soft, beside the calculation's noise, to be sure of its frequency or that it's real."]}, "run_times": {"this_property": ["Drawing of randomly displaced supercells: 3 s on 4 vCPUs (Intel Xeon).", "r²SCAN single point, 40 runs: from 9 s (120 atoms, 1 k-point) to 59 s (200 atoms, 4 k-points) on 16 vCPUs (AMD EPYC), summing to 15 min.", "r²SCAN DFPT permittivity and Born charges with their ground state (40 atoms, 3×3×3 k-mesh, 3×3×3 k-mesh for the density and further k-points of its own for the field's response): 28 s on 16 vCPUs (AMD EPYC).", "phono3py, harmonic phonons, after a fit of force constants to given forces (40 atoms, 125 q-points): 62 s on 16 vCPUs (AMD EPYC).", "phono3py, phonon Boltzmann transport by relaxation times with three-phonon scattering, after a fit of force constants to given forces (40 atoms, 125 q-points): 1.7 min on 16 vCPUs (AMD EPYC).", "Together these used 4.8 vCPU-hours."]}}